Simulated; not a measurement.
{"material": "amorphous Ga₀.₈Ho₀.₂O₁.₅ on GaN", "family": "amorphous insulators on GaN and silicon carbide", "design": {"channel": "GaN", "host": "Ga", "guest": "Ho", "share": 0.2, "nitrogen": 0}, "what": "one cell of amorphous Ga₀.₈Ho₀.₂O₁.₅", "formula": "Ga37Ho9O69", "method": "Quenched from the melt with the learned potential PET-MAD, which also gave the vibrations, and relaxed with its cell in r²SCAN (our DFT code). The gap with vibrations is from one snapshot, so its difference from the gap at rest is noisy. A gap is at Γ. It passes over one filled level for every 20 anions, and up to as many empty ones that are spread over fewer than ten atoms. The optical permittivity is from r²SCAN in VASP.", "check_against_measurements": {"summary": "Barriers for holes were compared with 18 photoemission values from three groups, mostly of simple oxides on GaN. A change of insulator within one group's values was 0.63 eV off, against 1.03 eV for predicting no change, but among the metal oxides alone it was hardly better than predicting no change. Barriers for electrons failed the same check (1.6 eV off, no better than no change), and oxynitrides, the interface's own dipole and the other properties are unchecked.", "properties": {"barrier for holes": {"bar": "missed, with an error in a change of 0.63 eV, where 0.5 was allowed and predicting no change gives 1.03", "least_change_taken_as_resolved": "0.65 eV"}}, "failed": {"barrier for electrons": "an error in a change of 1.63 eV, against a bar of 0.50 and 1.60 for predicting no change"}}, "known_limit": "Against 12 measured cases on GaN and SiC, ten of this method's conduction edges were within about 0.8 eV, as often high as low. MgO's was about 3 eV too low, and that of an oxide of Al and Ti 1.5 eV too high. So a change in the barrier for electrons between insulators was no better than predicting none. Where our DFT code holds a lanthanide's 4f shell in the core, it uses pslibrary's PAW files with an added f projector. That projector was set by agreement with VASP, so a repeat in VASP isn't wholly independent.", "caveats": ["The learned potential treated Ho as Y. DFT has Ho with its 4f shell in the core, so the edges leave out any 4f levels.", "By our own rule, a cell is partly crystallised if its cations' strongest Bragg peak is over half a perfect crystal's. Glassy ones have 0.15 to 0.4 of it, and some lie between.", "The hybrid's gaps of these glasses can miss those of real films by about 2 eV either way. Silica's is 9.9 eV against a measured 8.9 (Afanas'ev and Stesmans, 2000), and MgO's barriers on GaN are 2.3 eV for holes and 0.1 for electrons, against a measured 1.2 and 2.8 (Supardan and colleagues, 2019)."], "quench_ps": 14.4, "partly_crystallised": false, "density_g_cm3": 5.646, "optical_permittivity_zz": 3.375, "gap_ev": {"r2scan": 2.829, "hse06": 3.943, "dielectric_dependent_pbe0": 5.136, "dielectric_dependent_pbe0_with_vibrations": 4.994}, "cations": {"Ga": {"anions_around": 4.297, "median_bond_angstrom": 1.872}, "Ho": {"anions_around": 6.667, "median_bond_angstrom": 2.31}}, "largest_force_left_ev_angstrom": 0.038, "structure_from_learned_potential": {"lattice_angstrom": [[11.5, 0.0, 0.0], [0.0, 11.5, 0.0], [0.0, 0.0, 11.5]], "sites_fractional": [["Ho", 0.4106, 0.5109, 0.1648], ["Ga", 0.4448, 0.1365, 0.5896], ["Ga", 0.1013, 0.9346, 0.306], ["Ga", 0.9992, 0.315, 0.6348], ["Ga", 0.235, 0.9586, 0.8457], ["O", 0.4289, 0.4787, 0.5737], ["O", 0.1533, 0.56, 0.4369], ["O", 0.8682, 0.0672, 0.825], ["Ga", 0.6236, 0.0805, 0.0689], ["Ho", 0.7738, 0.9531, 0.2529], ["O", 0.3863, 0.1446, 0.177], ["O", 0.6199, 0.2924, 0.8169], ["Ga", 0.2677, 0.1769, 0.7615], ["O", 0.361, 0.8684, 0.8458], ["O", 0.5106, 0.1099, 0.9609], ["O", 0.7212, 0.3398, 0.3708], ["O", 0.2922, 0.3223, 0.8223], ["O", 0.6647, 0.4695, 0.6689], ["O", 0.9605, 0.9461, 0.6415], ["Ga", 0.5537, 0.8134, 0.1053], ["O", 0.9992, 0.9794, 0.1932], ["Ga", 0.5819, 0.5862, 0.9389], ["Ga", 0.7502, 0.3582, 0.7467], ["Ga", 0.2908, 0.7802, 0.2889], ["O", 0.9952, 0.392, 0.3329], ["O", 0.4691, 0.5371, 0.8398], ["Ho", 0.7286, 0.2029, 0.4893], ["O", 0.8466, 0.3645, 0.8807], ["O", 0.4605, 0.8051, 0.2439], ["Ga", 0.0819, 0.601, 0.6908], ["O", 0.6418, 0.615, 0.4574], ["Ga", 0.7797, 0.7227, 0.4296], ["Ga", 0.6902, 0.3426, 0.2153], ["O", 0.2718, 0.5238, 0.0048], ["O", 0.9042, 0.8459, 0.9973], ["O", 0.0767, 0.9407, 0.8833], ["O", 0.5505, 0.2553, 0.5621], ["Ga", 0.3769, 0.1918, 0.0227], ["O", 0.8845, 0.5997, 0.0677], ["Ga", 0.985, 0.2769, 0.9012], ["O", 0.2657, 0.0896, 0.937], ["Ga", 0.8251, 0.4642, 0.0055], ["O", 0.8008, 0.8429, 0.7723], ["Ga", 0.6273, 0.9615, 0.4903], ["Ga", 0.9181, 0.5134, 0.2333], ["O", 0.0726, 0.5408, 0.1916], ["O", 0.8303, 0.4015, 0.1572], ["O", 0.2543, 0.9375, 0.2425], ["O", 0.0724, 0.2448, 0.5082], ["Ga", 0.0283, 0.7874, 0.9163], ["Ga", 0.9141, 0.7813, 0.6708], ["O", 0.8954, 0.6299, 0.3494], ["O", 0.2309, 0.2629, 0.0726], ["O", 0.1604, 0.7284, 0.9779], ["O", 0.4181, 0.1038, 0.7491], ["O", 0.3165, 0.1489, 0.3885], ["Ga", 0.6627, 0.6222, 0.625], ["Ho", 0.4659, 0.3835, 0.7268], ["O", 0.7097, 0.7828, 0.1594], ["O", 0.6451, 0.8249, 0.4054], ["O", 0.89, 0.1245, 0.3962], ["O", 0.9888, 0.1465, 0.9982], ["O", 0.4388, 0.5771, 0.3557], ["O", 0.2963, 0.2097, 0.6019], ["O", 0.6625, 0.4623, 0.9986], ["Ho", 0.1355, 0.0863, 0.0984], ["O", 0.2389, 0.6251, 0.7117], ["O", 0.1207, 0.1865, 0.2623], ["Ga", 0.5132, 0.7202, 0.378], ["Ga", 0.6468, 0.8044, 0.8152], ["Ga", 0.197, 0.1386, 0.4943], ["O", 0.0434, 0.2152, 0.7603], ["O", 0.0982, 0.0117, 0.4502], ["O", 0.8766, 0.8653, 0.4033], ["O", 0.5542, 0.4178, 0.2379], ["O", 0.0351, 0.7126, 0.5756], ["O", 0.5725, 0.9733, 0.1707], ["Ga", 0.2201, 0.3781, 0.9581], ["Ga", 0.1666, 0.6169, 0.0905], ["Ga", 0.2781, 0.2381, 0.2555], ["Ga", 0.0225, 0.0474, 0.7546], ["O", 0.9926, 0.6985, 0.7908], ["O", 0.0157, 0.4635, 0.6705], ["O", 0.183, 0.0416, 0.7151], ["Ho", 0.5535, 0.4391, 0.432], ["O", 0.6554, 0.0637, 0.3652], ["O", 0.6099, 0.9626, 0.7488], ["O", 0.283, 0.3954, 0.2791], ["O", 0.4423, 0.3413, 0.0145], ["O", 0.774, 0.0298, 0.0762], ["O", 0.0644, 0.401, 0.9505], ["O", 0.5683, 0.7173, 0.7067], ["Ga", 0.5924, 0.3166, 0.972], ["Ga", 0.0386, 0.6767, 0.4207], ["Ga", 0.797, 0.7309, 0.0382], ["Ga", 0.7657, 0.9926, 0.7283], ["O", 0.4902, 0.663, 0.0475], ["O", 0.1237, 0.779, 0.3354], ["O", 0.3657, 0.7764, 0.4398], ["O", 0.8024, 0.6988, 0.5874], ["O", 0.4755, 0.0033, 0.5072], ["O", 0.7558, 0.0194, 0.5711], ["O", 0.6605, 0.2366, 0.0959], ["Ga", 0.1433, 0.4591, 0.315], ["Ga", 0.8938, 0.0139, 0.9789], ["O", 0.8382, 0.281, 0.6358], ["O", 0.2792, 0.6537, 0.1955], ["Ga", 0.9351, 0.9919, 0.4876], ["Ho", 0.4343, 0.009, 0.3047], ["Ga", 0.487, 0.9895, 0.8498], ["Ga", 0.0017, 0.2338, 0.3585], ["Ho", 0.3147, 0.6125, 0.5257], ["Ho", 0.3344, 0.6688, 0.8719], ["O", 0.5718, 0.8727, 0.9492], ["O", 0.709, 0.6795, 0.9115]]}, "structure_after_r2scan": {"lattice_angstrom": [[11.527, -0.223, 0.141], [-0.223, 11.404, -0.274], [0.141, -0.274, 11.575]], "sites_fractional": [["Ho", 0.4128, 0.5109, 0.1644], ["Ga", 0.4542, 0.1291, 0.5907], ["Ga", 0.1018, 0.9379, 0.3057], ["Ga", 0.9998, 0.3142, 0.6385], ["Ga", 0.2291, 0.9515, 0.8405], ["O", 0.4333, 0.4751, 0.5725], ["O", 0.1584, 0.5651, 0.438], ["O", 0.8647, 0.0751, 0.8221], ["Ga", 0.6196, 0.0837, 0.0668], ["Ho", 0.8035, 0.9535, 0.2408], ["O", 0.3788, 0.1458, 0.173], ["O", 0.6168, 0.288, 0.8138], ["Ga", 0.2786, 0.169, 0.7646], ["O", 0.3535, 0.8637, 0.844], ["O", 0.5094, 0.1128, 0.9589], ["O", 0.7189, 0.332, 0.3594], ["O", 0.3038, 0.3188, 0.8237], ["O", 0.6677, 0.4711, 0.6915], ["O", 0.9551, 0.949, 0.6406], ["Ga", 0.5491, 0.8183, 0.1054], ["O", 0.0002, 0.9788, 0.1975], ["Ga", 0.5778, 0.5848, 0.9387], ["Ga", 0.7519, 0.3546, 0.7494], ["Ga", 0.2792, 0.7772, 0.2968], ["O", 0.0024, 0.3848, 0.3402], ["O", 0.4633, 0.5384, 0.8406], ["Ho", 0.7313, 0.203, 0.4804], ["O", 0.8468, 0.3633, 0.8826], ["O", 0.4529, 0.8109, 0.2485], ["Ga", 0.0807, 0.607, 0.6952], ["O", 0.6697, 0.5836, 0.4655], ["Ga", 0.7793, 0.7132, 0.4358], ["Ga", 0.6885, 0.3497, 0.2079], ["O", 0.2743, 0.5258, 0.0061], ["O", 0.8995, 0.8591, 0.0022], ["O", 0.0732, 0.937, 0.8848], ["O", 0.5588, 0.2527, 0.5619], ["Ga", 0.3754, 0.194, 0.0224], ["O", 0.8975, 0.6242, 0.027], ["Ga", 0.9818, 0.2791, 0.9009], ["O", 0.2658, 0.0879, 0.9329], ["Ga", 0.8292, 0.4799, 0.0004], ["O", 0.7991, 0.8507, 0.7793], ["Ga", 0.6338, 0.9561, 0.4739], ["Ga", 0.9213, 0.4942, 0.2606], ["O", 0.0661, 0.5313, 0.1918], ["O", 0.8251, 0.4267, 0.1537], ["O", 0.2541, 0.9324, 0.2469], ["O", 0.0847, 0.2505, 0.5127], ["Ga", 0.022, 0.7809, 0.9326], ["Ga", 0.9163, 0.7853, 0.6804], ["O", 0.9017, 0.622, 0.363], ["O", 0.2279, 0.2646, 0.0683], ["O", 0.1558, 0.725, 0.9867], ["O", 0.4213, 0.0913, 0.7448], ["O", 0.3157, 0.1541, 0.388], ["Ga", 0.6702, 0.6143, 0.6275], ["Ho", 0.4749, 0.385, 0.7211], ["O", 0.7061, 0.7935, 0.1537], ["O", 0.6364, 0.8016, 0.4223], ["O", 0.8959, 0.1232, 0.4011], ["O", 0.9854, 0.1503, 0.9966], ["O", 0.4466, 0.58, 0.3627], ["O", 0.3078, 0.2021, 0.6066], ["O", 0.6653, 0.4687, 0.994], ["Ho", 0.1278, 0.0924, 0.0871], ["O", 0.2389, 0.6255, 0.7149], ["O", 0.1227, 0.1834, 0.2586], ["Ga", 0.4958, 0.7329, 0.3767], ["Ga", 0.6415, 0.8041, 0.8109], ["Ga", 0.2021, 0.1399, 0.5006], ["O", 0.0413, 0.2168, 0.7582], ["O", 0.0952, 0.0151, 0.4522], ["O", 0.8676, 0.8623, 0.4001], ["O", 0.5548, 0.4233, 0.2356], ["O", 0.0416, 0.7178, 0.5846], ["O", 0.5505, 0.98, 0.1588], ["Ga", 0.2236, 0.3761, 0.9558], ["Ga", 0.1627, 0.6115, 0.093], ["Ga", 0.2781, 0.2381, 0.2594], ["Ga", 0.0224, 0.0481, 0.7561], ["O", 0.9905, 0.7038, 0.7951], ["O", 0.013, 0.4663, 0.6731], ["O", 0.1816, 0.038, 0.7168], ["Ho", 0.5548, 0.4384, 0.426], ["O", 0.6772, 0.0499, 0.3529], ["O", 0.6089, 0.9598, 0.7494], ["O", 0.2865, 0.3977, 0.2792], ["O", 0.4452, 0.3462, 0.0215], ["O", 0.7686, 0.0363, 0.0761], ["O", 0.0702, 0.4033, 0.9478], ["O", 0.568, 0.7117, 0.6991], ["Ga", 0.5925, 0.3176, 0.9684], ["Ga", 0.0432, 0.6779, 0.4312], ["Ga", 0.7894, 0.7381, 0.0278], ["Ga", 0.7635, 0.9935, 0.7221], ["O", 0.492, 0.6609, 0.0566], ["O", 0.1132, 0.7803, 0.3344], ["O", 0.3486, 0.773, 0.4451], ["O", 0.8059, 0.7056, 0.5928], ["O", 0.4837, 0.0048, 0.49], ["O", 0.7542, 0.0213, 0.5672], ["O", 0.6628, 0.2424, 0.0866], ["Ga", 0.1498, 0.4663, 0.3097], ["Ga", 0.8819, 0.0187, 0.9686], ["O", 0.838, 0.2798, 0.6313], ["O", 0.2718, 0.6419, 0.2065], ["Ga", 0.9279, 0.9903, 0.4895], ["Ho", 0.4255, 0.0134, 0.2971], ["Ga", 0.4836, 0.9852, 0.8497], ["Ga", 0.0138, 0.2279, 0.3674], ["Ho", 0.3187, 0.607, 0.5328], ["Ho", 0.3304, 0.6669, 0.8743], ["O", 0.5605, 0.8691, 0.9457], ["O", 0.7003, 0.6843, 0.9042]]}, "run_times": ["r²SCAN and HSE06 on the channel's crystal in our DFT code (4 atoms): 11 s on 16 vCPUs (Intel Xeon).", "melt, quench and vibrations of the glass with PET-MAD, 6 runs (115 atoms): 1,730 to 2,681 s each on 4 vCPUs (AMD EPYC).", "r²SCAN relaxation of the glass in our DFT code, 6 runs (115 atoms): 119 to 554 s each on 16 vCPUs (AMD EPYC, Intel Xeon).", "levels of the glass in our DFT code, once with HSE06 and twice with dielectric-dependent PBE0, 6 runs (115 atoms): 559 to 758 s each on 16 vCPUs (Intel Xeon).", "melt and quench of the insulator on the channel with PET-MAD, 10 runs (302 atoms): 1,164 to 4,135 s each on 16 vCPUs (AMD EPYC).", "r²SCAN relaxation of the stack in our DFT code, 10 runs (392 atoms): 385 to 865 s each on 16 vCPUs (AMD EPYC, Intel Xeon)."]}